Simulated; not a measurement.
{"formula": "Mg4TeSe2S", "space_group": "P-4m2", "property": "Raman spectrum", "method": {"name": "harmonic modes at Γ, from force constants by displacements in r²SCAN+rVV10, and Born charges and Raman tensors by perturbation theory in r²SCAN, with Placzek's formula for a powder's areas at 532 nm and 300 K, off resonance", "program": "The DFT code, with our own scripts for the modes, their symmetries and their areas", "known_error": "In our tests on 40 insulators, half of 110 measured Raman lines were met within 1.4%, and nine in ten within 7%; the line of largest area was the one that is measured strongest in 8 of 10 crystals (whose spectra we took from memory), and no efficiency was set against a measured one."}, "notes": ["Strongest means of largest area. Widths aren't calculated, and a narrow line may stand taller.", "Only a few kinds of bond are examined in naming a mode's motion, so it may also stretch others.", "The values leave out spin–orbit coupling.", "The remaining notes are on the crystal's structure and ground state.", "The gap in r²SCAN+rVV10 is typically 20 to 30% too narrow, by our tests."], "caution": "Some of these results are doubtful; see the notes after them.", "values": {"lines_allowed_by_symmetry": 14, "strongest_line_cm-1": 326, "strongest_line_percent_of_area": 39, "strongest_line_efficiency_1e-9_per_cm_per_sr": 51, "total_efficiency_1e-9_per_cm_per_sr": 130, "lines": [{"frequency_cm-1": 52, "symmetry": "E", "area_percent_of_strongest": "<1", "kinetic_energy_and_motion": "Te 49%, Se 26%, Mg 21%"}, {"frequency_cm-1": 66, "symmetry": "E", "area_percent_of_strongest": "<1", "kinetic_energy_and_motion": "Se 68%, Mg 24%"}, {"frequency_cm-1": 111, "symmetry": "E", "area_percent_of_strongest": "<1", "kinetic_energy_and_motion": "Mg 43%, S 37%, Se 19%"}, {"frequency_cm-1": 112, "symmetry": "A1", "area_percent_of_strongest": 72, "kinetic_energy_and_motion": "Se 84%, Mg 16%"}, {"frequency_cm-1": 114, "symmetry": "B2", "area_percent_of_strongest": 3, "kinetic_energy_and_motion": "Te 55%, Mg 17%"}, {"frequency_cm-1": 190, "symmetry": "B2", "area_percent_of_strongest": "<1", "kinetic_energy_and_motion": "Se 41%, S 39%, Mg 15%"}, {"frequency_cm-1": 250, "symmetry": "E", "area_percent_of_strongest": 7, "kinetic_energy_and_motion": "Mg 85%"}, {"frequency_cm-1": 264, "symmetry": "E", "area_percent_of_strongest": 11, "kinetic_energy_and_motion": "Mg 74%, Se 26%; stretches Mg–Se"}, {"frequency_cm-1": 275, "symmetry": "B2", "area_percent_of_strongest": 10, "kinetic_energy_and_motion": "Mg 76%; stretches Mg–Se"}, {"frequency_cm-1": 277, "symmetry": "E", "area_percent_of_strongest": 22, "kinetic_energy_and_motion": "Mg 78%, Se 22%; stretches Mg–Se"}, {"frequency_cm-1": 307, "symmetry": "A1", "area_percent_of_strongest": 16, "kinetic_energy_and_motion": "Mg 97%; stretches Mg–Se"}, {"frequency_cm-1": 324, "symmetry": "E", "area_percent_of_strongest": 11, "kinetic_energy_and_motion": "Mg 51%, S 49%; stretches Mg–S"}, {"frequency_cm-1": 326, "symmetry": "A1", "area_percent_of_strongest": 100, "kinetic_energy_and_motion": "Mg 87%; stretches Mg–Se"}, {"frequency_cm-1": 345, "symmetry": "B2", "area_percent_of_strongest": 1, "kinetic_energy_and_motion": "Mg 69%, S 29%; stretches Mg–S and Mg–Se"}], "optical_modes_by_where_symmetry_allows_them": {"Raman": "3A1", "Raman and infrared": "4B2 + 7E"}, "mean_electronic_permittivity": 4.38}, "structure": {"cell": {"a": 4.259, "c": 11.794}, "sites": [["Mg", "2g", 0, 0.5, 0.1467], ["Mg", "2g", 0, 0.5, 0.6077], ["Te", "1a", 0, 0, 0], ["Se", "2f", 0.5, 0.5, 0.2702], ["S", "1d", 0, 0, 0.5]], "relaxed_in": "r²SCAN+rVV10", "starting_structure": "a calculated one, made by putting other elements into a structure from the Materials Project or the Crystallography Open Database and relaxing it with the learned potential PET-OMat"}, "ground_state": {"method": "r²SCAN+rVV10", "program": "dft", "energy_above_hull_meV_per_atom": 48, "magnetic_order": "none"}, "notes_on_the_results": {"notes": ["The line at 112 cm⁻¹ is 72% as strong as the strongest, so the calculation's error could make them change places.", "In the vibration at 326 cm⁻¹, with the largest move of an atom taken as 0.1 Å, the first-order changes of length include +0.02 Å for Mg–S (2.48 Å long), −0.03 to +0.07 Å for Mg–Se (2.57 to 2.58 Å long) and −0.06 Å for Mg–Te (2.74 Å long).", "For the three strongest lines, the sites with at least 15% of the kinetic energy are: Mg1 (78%) in the A1 line at 326 cm⁻¹; Se (84%) in the A1 line at 112 cm⁻¹; Mg2 (77%) and Se (22%) in the E line at 277 cm⁻¹. An element's sites are numbered in the structure's order.", "With a least direct gap of only 2.73 eV in r²SCAN+rVV10, the Raman strengths are rough, and in our test a gap of 1.2 eV gave ZnO the wrong strongest line. They grow fast as a gap narrows, so any error in the gap shows in them, and a laser of 2.33 eV that is near the real gap, or above it, gives other strengths, by resonance.", "Polar modes are given at their transverse frequencies, with only the Raman area that is scattered within about 15 cm⁻¹ of those. Their longitudinal and oblique waves scatter at other frequencies, up to 368 cm⁻¹, and are left out of the lines, the total and the shares.", "A separate calculation of its harmonic spectrum, by frozen waves, found no imaginary mode at its own wavevectors."]}, "run_times": {"this_property": ["r²SCAN+rVV10 finite-difference Γ-point phonons with their ground state (8 atoms, 100 k-points): 56 s on 16 vCPUs (AMD EPYC).", "r²SCAN DFPT permittivity and Born charges with their ground state (8 atoms, 100 k-points, further k-points of its own for the field's response): 27 s on 16 vCPUs (AMD EPYC).", "r²SCAN DFPT Raman tensors and χ⁽²⁾ with their ground state (8 atoms, 72 k-points, 243-point k-mesh for the density and further k-points of its own for the field's response): 79 s on 16 vCPUs (AMD EPYC).", "Together these used 43 vCPU-minutes."]}}